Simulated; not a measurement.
{"formula": "C4H7N9", "space_group": "P2_1/c", "property": "Bader charges", "method": {"name": "r²SCAN+rVV10, with Bader's analysis of the density", "program": "our DFT code", "known_error": "In our tests on over 100 crystals, our DFT code's and VASP's mean charges of an element differed by 0.01 e in the median, and by about 0.3 e at most, in perchlorates, where our DFT code's match a calculation with all the electrons."}, "notes": ["Sites are numbered by element in the order of the structure's list, and are given only where an element's atoms differ by 0.05 e or more.", "A Bader charge is not an oxidation state: in a salt it's usually smaller, and in an alloy it also counts how the atoms share the space.", "Our own script averages the atoms' charges, and gives any maximum of the density on a bond between two like atoms of a non-metal or metalloid to those atoms.", "The remaining notes are on the crystal's structure and ground state.", "In a crystal of molecules, the gap in r²SCAN+rVV10 was typically 35 to 45% narrower than by G₀W₀ in our tests."], "structure": {"cell": {"a": 10.015, "b": 11.226, "c": 6.576, "beta": 91.1}, "sites": [["C", "4e", 0.008, 0.119, 0.2595], ["C", "4e", 0.2548, 0.1727, 0.8616], ["C", "4e", 0.3054, 0.5716, 0.9278], ["C", "4e", 0.4857, 0.1877, 0.9787], ["H", "4e", -0.0112, 0.0801, 0.4076], ["H", "4e", 0.0565, 0.0544, 0.1624], ["H", "4e", 0.0848, 0.6496, 0.311], ["H", "4e", 0.2185, 0.5857, 0.8291], ["H", "4e", 0.2744, 0.5402, 0.0767], ["H", "4e", 0.3734, 0.5069, 0.863], ["H", "4e", 0.3797, 0.0345, 0.9308], ["N", "4e", 0.0518, 0.1688, 0.7623], ["N", "4e", 0.0941, 0.2214, 0.2868], ["N", "4e", 0.1532, 0.099, 0.8084], ["N", "4e", 0.2213, 0.2126, 0.35], ["N", "4e", 0.3135, 0.7128, 0.4156], ["N", "4e", 0.3748, 0.1263, 0.9212], ["N", "4e", 0.373, 0.6851, 0.9495], ["N", "4e", 0.4019, 0.6296, 0.46], ["N", "4e", 0.5009, 0.1944, 0.4826]], "relaxed_in": "r²SCAN+rVV10", "starting_structure": "a measured one from the Crystallography Open Database"}, "values": {"mean_charges_e": {"C": 0.95, "H": 0.16, "N": -0.54}, "charges_of_unlike_sites_e": {"C1": 0.32, "C2": 1.58, "C3": 0.31, "C4": 1.59, "H1": 0.07, "H2": 0.09, "H3": 0.12, "H4": 0.09, "H5": 0.1, "H6": 0.11, "H7": 0.53, "N1": -0.08, "N2": -0.36, "N3": -0.64, "N4": -0.67, "N5": -0.06, "N6": -1.41, "N7": -0.35, "N8": -0.67, "N9": -0.66}, "mean_basin_volumes_Å3": {"C": 7.3, "H": 5.7, "N": 12.7}}, "ground_state": {"method": "r²SCAN+rVV10", "program": "our DFT code", "energy_above_hull_meV_per_atom": 287, "magnetic_order": "none"}, "notes_on_the_results": {"notes": ["The remaining notes are on the crystal's structure and ground state.", "Its volume ends 6% smaller than in the measured structure from which it began. The calculation leaves out thermal and zero-point expansion."]}, "run_times": {"this_property": ["Our DFT code, r²SCAN+rVV10 single point with Bader charges (80 atoms, 60 k-points): 22 s on 16 vCPUs (AMD EPYC)."]}}